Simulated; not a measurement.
{"formula": "YAl3O6", "space_group": "C2/c", "property": "orbital make-up of the electronic states", "method": {"name": "r²SCAN, with Löwdin's projections of the states", "program": "our DFT code", "known_error": "In our tests on 61 crystals, our DFT code and VASP agreed within 0.05 eV on a centre and 1 point on a share nine times in ten, but another choice of orbitals often changes a share by 10 to 60% of itself, and typically moves a centre by 0.1 eV, or by 0.3 for an early metal's d and 0.7 for a metal's p."}, "notes": ["Our DFT code projects the states on free atoms' orbitals, made orthogonal by Löwdin's method, and our own script averages over energy, so counts and shares are approximate.", "A shell's centre is the mean energy of the middle 80% of its filled states, over all its element's atoms, and its marks are the means around their 10% and 90% points. Its count includes its share of the bonds, so a formally empty shell has one too.", "What a shell has below the lowest energy that is counted, as in the 2s bands of N, O and F, is left out, so its count can be short.", "Energies are from the valence-band top, and states are counted down to −12 eV. A shell may have gaps between its marks, so its centre is a mean and needn't be a level. Weight in a distant band can pull a mark far out, and the centre too.", "The shares of the highest filled and the lowest empty state are means over any states that are degenerate with them. Those within 0.3 eV can differ, since a flatter band nearby can outweigh that state.", "The d shell of Y is wide enough to take in part of the neighbours' states, so its weight in the filled states can be too high.", "The remaining notes are on the crystal's structure and ground state.", "The gap in r²SCAN is typically 20 to 30% too narrow, by our tests."], "caution": "Some of these results are doubtful; see the notes after them.", "structure": {"cell": {"a": 9.83, "b": 8.524, "c": 5.253, "beta": 104.29}, "sites": [["Y", "4e", 0, 0.1819, 0.25], ["Al", "4e", 0, 0.5869, 0.25], ["Al", "8f", 0.2141, 0.1011, 0.7844], ["O", "8f", 0.1015, 0.4113, 0.1199], ["O", "8f", 0.1255, 0.2711, 0.6566], ["O", "8f", 0.1399, -0.0329, 0.5326]], "relaxed_in": "r²SCAN", "starting_structure": "a calculated one from the Alexandria database"}, "values": {"filled_shells": {"Y 4d": {"electrons_per_atom": 1.1, "centre_eV": -2.76, "lower_mark_eV": -5.1, "upper_mark_eV": -0.9}, "Al 3p": {"electrons_per_atom": 0.7, "centre_eV": -3.55, "lower_mark_eV": -5.0, "upper_mark_eV": -1.7}, "O 2p": {"electrons_per_atom": 5.1, "centre_eV": -2.4, "lower_mark_eV": -4.9, "upper_mark_eV": -0.7}}, "shares_within_0.3_eV_of_the_valence_band_top_percent": {"O 2p": 96, "Y 4d": 1, "Al 3p": 1, "the rest": 2}, "shares_within_0.3_eV_of_the_conduction_band_bottom_percent": {"Y 4d": 28, "O 2p": 8, "Al 3p": 5, "the rest": 59}, "shares_of_the_highest_filled_state_percent": {"O 2p": 98, "Al 3p": 1, "the rest": 1}, "shares_of_the_lowest_empty_state_percent": {"Y 4d": 22, "O 2p": 5, "Al 3p": 3, "the rest": 70}}, "ground_state": {"method": "r²SCAN", "program": "our DFT code", "energy_above_hull_meV_per_atom": 42, "magnetic_order": "none"}, "notes_on_the_results": {"notes": ["The rest of the states lies in shells that aren't named, such as most elements' outer s, or in no orbital, as between the atoms. At the conduction-band bottom it is so large that the named shells are a poor description. Most metals' empty p shells aren't projected on, so their neighbours' counts and shares take in part of that weight.", "The remaining notes are on the crystal's structure and ground state.", "The crystal's relaxation moved far from the starting structure."]}, "run_times": {"this_property": ["Our DFT code, r²SCAN single point with density of states (20 atoms, 80 k-points, 891-point k-mesh for the density of states): 21 s on 16 vCPUs (AMD EPYC)."]}}